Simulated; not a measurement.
{"material": "Os(0001) on LiTaO₃(10−10) (lithium niobate structure)", "family": "metal films on oxides and halides", "design": {"metal": "Os(0001)", "substrate": "LiTaO3(10-10)"}, "interface": "Os(0001) on LiTaO₃(10−10) (lithium niobate structure)", "metal_structure": "hcp", "model": "A clean film on a clean face, at 0 K. It is strained to a common cell with at least six of its atoms to a layer, and never to a smaller one or a multiple of that, even where the two lattices match, so it usually meets the face at many different sites. The work of adhesion is the work to part them, or twice the metal's surface energy if that is less. The contact angle follows from it by the Young–Dupré equation.", "method": "r²SCAN+rVV10 with PAW at 450 eV, in the DFT code. The learned potential PET-MAD searched for the face's reconstruction and the film's placing, and DFT relaxed the lowest that it found, with the ceramic's lower half held and the film's outer layers rigid. There is no dipole correction. Each material's crystal and surface energy, and an insulator's band edges, were calculated once beforehand, and aren't among this design's timed runs.", "check_against_measurements": {"summary": "The work of adhesion was compared with published wetting, mostly read at second hand (Harding 1970, Ogino 1973, Li 1992, Gladkikh 2015, and others). Nearly all is of liquid drops, whose works were divided by 0.78, the median ratio of the liquids' measured tensions to the calculated surface energies. On 46 pairs, changes were 0.73 J/m² off, against 0.84 for predicting none, but changes of substrate alone were no better than predicting none, and Fe, Co and Ni on silica came out about 1 J/m² too low. So the least change is supported only for a change of metal. A single contact angle, fitted to all pairs, does better, at 0.60. Pairs that reacted in the laboratory were left out, though some are allowed here, such as Ti on MgO. The angle was not scored, and the height and the barrier are unchecked. Three pairs that were found later, on Y₂O₃ and BaTiO₃, were missed by 0.4 to 0.6 J/m², and leave those figures nearly as they are. Only 16 of the listed crystals were compared, so the rest are unchecked, as are films of Sb, Bi and compounds.", "properties": {"work of adhesion": {"bar": "missed, with an error in a change of 0.73 J/m² where at most 0.45 was allowed, and 73% of signs right where 80% were needed", "least_change_taken_as_resolved": "0.8 J/m²"}}, "failed": {"a work of adhesion's change between two substrates": "an error in a change of 0.68 J/m², against a bar of 0.45 and 0.60 for predicting no change"}}, "known_limit": "The work to part is the strained film's, while the metal's surface energy is the unstrained one. The contact angle, the cap on the work of adhesion and any interface energy therefore mix the two, and may be biased where the strain changes the film's area by over 5%, as it does in this cell. The size of that bias wasn't calculated.", "warnings": ["There is no Hubbard U, and no spin unless the metal is a magnet, so electrons that pass to the oxide's cations are poorly described."], "work_of_adhesion_J_per_m2": 1.38, "work_to_part_J_per_m2": 1.38, "work_to_part_before_sides_relax_J_per_m2": 2.58, "work_to_part_by_PET_MAD_J_per_m2": 0.79, "given_back_as_sides_relax_J_per_m2": {"film": 0.15, "ceramic": 1.04}, "contact_angle_degrees": 128, "metal_surface_energy_J_per_m2": 3.64, "ceramic_surface_energy_mean_of_both_faces_J_per_m2": 1.66, "first_layer_above_highest_ceramic_atom_angstrom": 2.13, "first_layer_to_nearest_ceramic_atom": {"Os–O": {"least_angstrom": 2.06, "mean_angstrom": 2.72, "film_atoms": 12, "film_atoms_near_the_least": 6, "near_means_within_angstrom": 0.35}, "Os–Li": {"least_angstrom": 2.7, "mean_angstrom": 3.38, "film_atoms": 12, "film_atoms_near_the_least": 6, "near_means_within_angstrom": 0.35}, "Os–Ta": {"least_angstrom": 2.76, "mean_angstrom": 3.34, "film_atoms": 12, "film_atoms_near_the_least": 4, "near_means_within_angstrom": 0.35}}, "in_the_top_angstrom_of_a_cell_of_the_bare_face": "4 O and 2 Li", "area_angstrom2": 70.4, "film_principal_strains": [-0.0299, -0.0632], "angle_as_laid_between_film_shortest_in_plane_bond_and_face_shortest_repeat_degrees": 0.0, "k_mesh": [5, 2, 1], "electron_barrier_with_HSE06_edges_eV": 1.64, "ceramic_HSE06_gap_on_its_mesh_eV": 5.48, "barrier_range_over_the_middle_atoms_eV": 1.04, "barrier_definition": "The bulk's HSE06 conduction edge, lined up on the electrostatic potential at the slab's middle atoms, less the slab's r²SCAN+rVV10 Fermi level. The range is the span of those atoms' line-ups. That span is between single sites of a thin, relaxed slab, and isn't the mean's error. In 173 test designs the innermost atoms alone moved the mean by at most about 0.25 eV.", "bulk_HSE06_and_r2SCAN_edges_seconds_on_16_CPUs": 25, "crystals": ["LiTaO₃ is indexed in R3c, with a = 5.116 Å, c = 13.763 Å, as DFT relaxed it. It started from the Crystallography Open Database's entry 2101846, which PET-MAD relaxed first."], "structure_relaxed_by_PET_MAD": {"cell_angstrom": [[-1.782, 4.795, 0.0], [-12.901, -4.795, 0.0], [0.0, 0.0, 28.187]], "elements": ["O", "O", "O", "O", "Li", "Li", "Ta", "Ta", "O", "O", "O", "O", "O", "O", "Li", "Li", "Ta", "Ta", "O", "O", "O", "O", "O", "O", "Li", "Li", "Ta", "Ta", "O", "O", "O", "O", "O", "O", "Li", "Li", "Ta", "Ta", "O", "O", "O", "O", "O", "O", "Li", "Li", "Ta", "Ta", "O", "O", "O", "O", "O", "O", "Li", "Li", "Ta", "Ta", "O", "O", "Os", "Os", "Os", "Os", "Os", "Os", "Os", "Os", "Os", "Os", "Os", "Os", "Os", "Os", "Os", "Os", "Os", "Os", "Os", "Os", "Os", "Os", "Os", "Os", "Os", "Os", "Os", "Os", "Os", "Os", "Os", "Os", "Os", "Os", "Os", "Os", "Os", "Os", "Os", "Os", "Os", "Os", "Os", "Os", "Os", "Os", "Os", "Os"], "positions_angstrom": [[-14.288, -0.324, 5.5], [-6.363, -1.895, 5.5], [-5.072, 1.772, 6.428], [-10.917, -2.257, 6.429], [-4.537, -1.643, 6.149], [-12.741, 0.679, 6.149], [-8.908, 1.935, 6.781], [-0.813, -0.092, 6.781], [-9.426, 0.166, 6.499], [-2.361, 0.91, 6.499], [-8.408, -1.944, 7.792], [-2.968, 3.173, 7.793], [-12.737, -3.861, 8.012], [-7.499, 1.798, 8.012], [-1.18, 2.362, 8.211], [-7.583, -0.162, 8.21], [-3.961, 1.321, 7.727], [-10.369, -1.19, 7.727], [-4.291, -0.567, 7.999], [-11.852, 0.025, 8.0], [-5.011, 1.967, 9.244], [-10.742, -2.364, 9.244], [-9.138, 0.026, 9.415], [-2.234, 1.204, 9.415], [-8.635, -3.21, 9.463], [-2.185, -0.812, 9.463], [-13.212, 0.546, 9.463], [-4.98, -1.851, 9.463], [-13.529, -1.327, 9.662], [-6.443, -0.639, 9.662], [-12.706, -3.648, 10.784], [-7.337, 1.656, 10.785], [-3.99, -0.814, 10.847], [-11.786, 0.405, 10.848], [-5.112, 0.808, 10.753], [-11.584, -1.555, 10.747], [-8.057, -0.258, 10.879], [-1.602, 2.126, 10.881], [-8.349, -2.146, 11.154], [-3.058, 3.364, 11.152], [-9.309, 0.297, 12.25], [-2.191, 0.889, 12.25], [-13.629, -1.61, 12.535], [-6.706, -0.491, 12.534], [-1.842, 4.749, 12.454], [-6.52, -2.405, 12.446], [-4.575, 3.808, 12.492], [-9.208, -3.474, 12.491], [-4.964, 1.829, 12.453], [-10.794, -2.227, 12.445], [-4.161, -0.576, 13.791], [-11.763, 0.114, 13.788], [-8.434, -2.472, 13.905], [-3.327, 3.554, 13.9], [-8.406, -0.601, 13.704], [-2.075, 2.154, 13.704], [-12.167, -1.951, 13.702], [-5.827, 0.718, 13.707], [-12.697, -3.75, 13.962], [-7.393, 1.748, 13.96], [-7.54, 1.95, 16.03], [-8.454, 4.338, 16.176], [-10.15, 2.371, 15.974], [-11.848, 0.357, 16.063], [-11.055, 4.757, 16.211], [-12.737, 2.784, 16.172], [-14.453, 0.797, 16.035], [-16.152, -1.229, 15.969], [-15.367, 3.185, 16.177], [-17.063, 1.169, 16.212], [-18.753, -0.811, 16.063], [-19.622, 1.566, 16.175], [-7.251, 3.43, 18.264], [-8.161, 5.84, 18.273], [-9.868, 3.832, 18.326], [-11.547, 1.836, 18.279], [-8.962, 1.462, 18.266], [-12.465, 4.249, 18.311], [-14.163, 2.239, 18.273], [-15.847, 0.235, 18.266], [-13.266, -0.137, 18.264], [-16.768, 2.645, 18.328], [-18.462, 0.634, 18.311], [-17.56, -1.735, 18.281], [-7.543, 1.974, 20.531], [-8.434, 4.371, 20.531], [-10.138, 2.373, 20.531], [-11.843, 0.375, 20.531], [-11.03, 4.771, 20.531], [-12.734, 2.773, 20.531], [-14.439, 0.775, 20.531], [-16.143, -1.223, 20.531], [-15.33, 3.172, 20.531], [-17.034, 1.174, 20.531], [-18.739, -0.824, 20.531], [-19.63, 1.574, 20.531], [-7.272, 3.439, 22.687], [-8.163, 5.836, 22.687], [-9.867, 3.838, 22.687], [-11.572, 1.84, 22.687], [-8.976, 1.441, 22.687], [-12.463, 4.238, 22.687], [-14.168, 2.24, 22.687], [-15.872, 0.242, 22.687], [-13.276, -0.158, 22.687], [-16.763, 2.64, 22.687], [-18.468, 0.642, 22.687], [-17.577, -1.756, 22.687]]}, "structure_relaxed_by_DFT": {"cell_angstrom": [[-1.782, 4.795, 0.0], [-12.901, -4.795, 0.0], [0.0, 0.0, 28.187]], "elements": ["O", "O", "O", "O", "Li", "Li", "Ta", "Ta", "O", "O", "O", "O", "O", "O", "Li", "Li", "Ta", "Ta", "O", "O", "O", "O", "O", "O", "Li", "Li", "Ta", "Ta", "O", "O", "O", "O", "O", "O", "Li", "Li", "Ta", "Ta", "O", "O", "O", "O", "O", "O", "Li", "Li", "Ta", "Ta", "O", "O", "O", "O", "O", "O", "Li", "Li", "Ta", "Ta", "O", "O", "Os", "Os", "Os", "Os", "Os", "Os", "Os", "Os", "Os", "Os", "Os", "Os", "Os", "Os", "Os", "Os", "Os", "Os", "Os", "Os", "Os", "Os", "Os", "Os", "Os", "Os", "Os", "Os", "Os", "Os", "Os", "Os", "Os", "Os", "Os", "Os", "Os", "Os", "Os", "Os", "Os", "Os", "Os", "Os", "Os", "Os", "Os", "Os"], "positions_angstrom": [[-14.288, -0.324, 5.5], [-6.363, -1.895, 5.5], [-5.072, 1.772, 6.428], [-10.917, -2.257, 6.429], [-4.537, -1.643, 6.149], [-12.741, 0.679, 6.149], [-8.908, 1.935, 6.781], [-0.813, -0.092, 6.781], [-9.426, 0.166, 6.499], [-2.361, 0.91, 6.499], [-8.408, -1.944, 7.792], [-2.968, 3.173, 7.793], [-12.737, -3.861, 8.012], [-7.499, 1.798, 8.012], [-1.18, 2.362, 8.211], [-7.583, -0.162, 8.21], [-3.961, 1.321, 7.727], [-10.369, -1.19, 7.727], [-4.291, -0.567, 7.999], [-11.852, 0.025, 8.0], [-5.011, 1.967, 9.244], [-10.742, -2.364, 9.244], [-9.138, 0.026, 9.415], [-2.234, 1.204, 9.415], [-8.635, -3.21, 9.463], [-2.185, -0.812, 9.463], [-13.212, 0.546, 9.463], [-4.98, -1.851, 9.463], [-13.529, -1.327, 9.662], [-6.443, -0.639, 9.662], [-12.7, -3.641, 10.777], [-7.327, 1.655, 10.777], [-3.992, -0.804, 10.832], [-11.78, 0.399, 10.832], [-5.097, 0.82, 10.764], [-11.559, -1.553, 10.763], [-8.056, -0.263, 10.886], [-1.604, 2.131, 10.887], [-8.359, -2.152, 11.127], [-3.068, 3.363, 11.127], [-9.313, 0.302, 12.231], [-2.186, 0.881, 12.231], [-13.656, -1.607, 12.519], [-6.724, -0.509, 12.52], [-1.878, 4.753, 12.482], [-6.55, -2.426, 12.48], [-4.579, 3.785, 12.471], [-9.227, -3.459, 12.47], [-4.941, 1.827, 12.462], [-10.781, -2.213, 12.461], [-4.167, -0.588, 13.758], [-11.774, 0.123, 13.758], [-8.395, -2.493, 13.874], [-3.316, 3.598, 13.874], [-8.429, -0.615, 13.676], [-2.114, 2.153, 13.676], [-12.192, -1.921, 13.699], [-5.822, 0.686, 13.701], [-12.673, -3.732, 13.951], [-7.366, 1.747, 13.949], [-7.52, 1.961, 16.011], [-8.439, 4.344, 16.153], [-10.125, 2.377, 15.934], [-11.82, 0.366, 16.042], [-11.022, 4.757, 16.19], [-12.705, 2.782, 16.15], [-14.429, 0.798, 16.012], [-16.129, -1.22, 15.934], [-15.351, 3.187, 16.153], [-17.037, 1.188, 16.191], [-18.727, -0.804, 16.041], [-19.6, 1.584, 16.151], [-7.244, 3.446, 18.259], [-8.144, 5.841, 18.264], [-9.853, 3.847, 18.306], [-11.547, 1.848, 18.273], [-8.952, 1.461, 18.257], [-12.443, 4.244, 18.279], [-14.149, 2.247, 18.264], [-15.839, 0.241, 18.257], [-13.25, -0.147, 18.259], [-16.746, 2.64, 18.307], [-18.448, 0.648, 18.279], [-17.552, -1.748, 18.274], [-7.534, 1.976, 20.474], [-8.426, 4.373, 20.474], [-10.13, 2.375, 20.474], [-11.834, 0.377, 20.474], [-11.021, 4.773, 20.474], [-12.726, 2.775, 20.474], [-14.43, 0.777, 20.474], [-16.135, -1.221, 20.474], [-15.321, 3.174, 20.474], [-17.026, 1.176, 20.474], [-18.73, -0.822, 20.474], [-19.622, 1.576, 20.474], [-7.263, 3.441, 22.63], [-8.154, 5.838, 22.63], [-9.859, 3.84, 22.63], [-11.563, 1.842, 22.63], [-8.968, 1.443, 22.63], [-12.455, 4.24, 22.63], [-14.159, 2.242, 22.63], [-15.864, 0.244, 22.63], [-13.268, -0.156, 22.63], [-16.755, 2.642, 22.63], [-18.459, 0.644, 22.63], [-17.568, -1.754, 22.63]]}, "run_times": ["search of a film's placings with PET-MAD (108 atoms): 145 s on 16 vCPUs (AMD EPYC).", "r²SCAN+rVV10 relaxation of a slab, 5 runs (48 to 108 atoms): 146 to 416 s each on 16 vCPUs (AMD EPYC, Intel Xeon).", "r²SCAN+rVV10 levels of a slab (108 atoms): 65 s on 16 vCPUs (AMD EPYC)."]}